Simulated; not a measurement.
{"formula": "C19H14FNO2", "space_group": "P-1", "property": "orbital make-up of the electronic states", "method": {"name": "r²SCAN+rVV10, with Löwdin's projections of the states", "program": "our DFT code", "known_error": "In our tests on 61 crystals, our DFT code and VASP agreed within 0.05 eV on a centre and 1 point on a share nine times in ten, but another choice of orbitals often changes a share by 10 to 60% of itself, and typically moves a centre by 0.1 eV, or by 0.3 for an early metal's d and 0.7 for a metal's p."}, "notes": ["Our DFT code projects the states on free atoms' orbitals, made orthogonal by Löwdin's method, and our own script averages over energy, so counts and shares are approximate.", "A shell's centre is the mean energy of the middle 80% of its filled states, over all its element's atoms, and its marks are the means around their 10% and 90% points. Its count includes its share of the bonds, so a formally empty shell has one too.", "Energies are from the valence-band top, and states are counted down to −12 eV. A shell may have gaps between its marks, so its centre is a mean and needn't be a level. Weight in a distant band can pull a mark far out, and the centre too.", "The shares of the highest filled and the lowest empty state are means over any states that are degenerate with them. Those within 0.3 eV can differ, since a flatter band nearby can outweigh that state.", "The rest of the states lies in shells that aren't named, such as most elements' outer s, or in no orbital, as between the atoms.", "The remaining notes are on the crystal's structure and ground state.", "In a crystal of molecules, the gap in r²SCAN+rVV10 was typically 35 to 45% narrower than by G₀W₀ in our tests."], "caution": "Some of these results are doubtful; see the notes after them.", "structure": {"cell": {"a": 9.147, "b": 9.355, "c": 9.756, "alpha": 78.38, "beta": 61.68, "gamma": 73.53}, "sites": [["C", "2i", 0.0049, 0.4466, 0.2272], ["C", "2i", 0.0161, 0.1958, 0.1882], ["C", "2i", 0.029, 0.6498, 0.8408], ["C", "2i", 0.085, 0.3885, 0.3234], ["C", "2i", 0.0953, 0.1381, 0.2847], ["C", "2i", 0.1312, 0.2337, 0.3524], ["C", "2i", 0.2073, 0.1663, 0.462], ["C", "2i", 0.232, 0.7224, 0.2499], ["C", "2i", 0.2513, 0.1284, 0.7528], ["C", "2i", 0.3048, 0.25, 0.4853], ["C", "2i", 0.2891, 0.7375, 0.3539], ["C", "2i", 0.3524, -0.001, 0.8103], ["C", "2i", 0.351, 0.6916, 0.0985], ["C", "2i", 0.418, 0.3349, 0.3747], ["C", "2i", 0.4213, 0.3072, 0.8477], ["C", "2i", 0.4625, 0.7236, 0.3065], ["C", "2i", 0.4812, 0.2699, 0.5787], ["C", "2i", 0.4764, 0.3232, 0.9528], ["C", "2i", 0.4708, 0.655, 0.5685], ["H", "2i", 0.0122, 0.8789, 0.8634], ["H", "2i", 0.031, 0.4331, 0.7938], ["H", "2i", 0.0924, 0.6054, 0.9152], ["H", "2i", 0.1095, 0.4632, 0.3779], ["H", "2i", 0.1273, 0.0187, 0.3116], ["H", "2i", 0.0982, 0.7375, 0.2822], ["H", "2i", 0.1988, 0.7647, 0.4722], ["H", "2i", 0.291, 0.9877, 0.9376], ["H", "2i", 0.2858, 0.3225, 0.8864], ["H", "2i", 0.3487, 0.9002, 0.7689], ["H", "2i", 0.371, 0.5935, 0.623], ["H", "2i", 0.3858, 0.3486, 0.0713], ["H", "2i", 0.4246, 0.3786, 0.2614], ["H", "2i", 0.4848, 0.0047, 0.7644], ["O", "2i", 0.098, 0.1641, 0.8149], ["O", "2i", 0.1929, 0.0406, 0.528], ["N", "2i", 0.3464, 0.2094, 0.6101], ["F", "2i", 0.2965, 0.675, 0.9971]], "relaxed_in": "r²SCAN+rVV10", "starting_structure": "a measured one from the Crystallography Open Database"}, "values": {"filled_shells": {"C 2p": {"electrons_per_atom": 2.8, "centre_eV": -5.07, "lower_mark_eV": -9.7, "upper_mark_eV": -1.2}, "H 1s": {"electrons_per_atom": 0.7, "centre_eV": -5.98, "lower_mark_eV": -10.1, "upper_mark_eV": -3.3}, "O 2p": {"electrons_per_atom": 4.6, "centre_eV": -3.65, "lower_mark_eV": -7.0, "upper_mark_eV": -0.8}, "N 2p": {"electrons_per_atom": 3.3, "centre_eV": -6.24, "lower_mark_eV": -11.0, "upper_mark_eV": -1.3}, "F 2p": {"electrons_per_atom": 5.3, "centre_eV": -6.17, "lower_mark_eV": -9.4, "upper_mark_eV": -3.3}}, "shares_within_0.3_eV_of_the_valence_band_top_percent": {"C 2p": 84, "O 2p": 12, "F 2p": 2, "the rest": 1}, "shares_within_0.3_eV_of_the_conduction_band_bottom_percent": {"C 2p": 74, "O 2p": 18, "N 2p": 3, "H 1s": 1, "the rest": 4}, "shares_of_the_highest_filled_state_percent": {"C 2p": 81, "O 2p": 16, "F 2p": 2, "the rest": 1}, "shares_of_the_lowest_empty_state_percent": {"C 2p": 75, "O 2p": 17, "N 2p": 3, "H 1s": 1, "the rest": 3}}, "ground_state": {"method": "r²SCAN+rVV10", "program": "our DFT code", "energy_above_hull_meV_per_atom": 243, "magnetic_order": "none"}, "notes_on_the_results": {"notes": ["What a shell has below the lowest energy that is counted, as in the 2s bands of N, O and F, is left out, so its count can be short. That limit may run through a band here, so the marks and centres of H 1s and N 2p may depend on it.", "The remaining notes are on the crystal's structure and ground state.", "Its volume ends 9% smaller than in the measured structure from which it began. The calculation leaves out thermal and zero-point expansion."]}, "run_times": {"this_property": ["Our DFT code, r²SCAN+rVV10 single point with density of states (74 atoms, 36 k-points, 7×7×7 k-mesh for the density of states): 3.8 min on 16 vCPUs (Intel Xeon)."]}}